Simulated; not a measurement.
{"formula": "K4CaZn3F12", "space_group": "Im-3m", "property": "refractive index and optical absorption", "method": {"name": "r²SCAN by independent particles, moved to HSE06's gap, without excitons, local fields, phonons or spin–orbit coupling", "program": "dft", "known_error": "In our tests on 54 crystals with direct gaps over 1.2 eV, it missed the refractive index measured below the gap by 3% on average, while Abbe numbers were about a quarter too high, and absorption near the edge was often only half the measured."}, "notes": ["The onsets rest on HSE06's gap, which is too narrow in such halides, and leave out excitons, which lower a real edge and so take back part of that error. In our tests on five, that gap lay from 1.5 eV under the measured edge of absorption to 0.3 above it.", "The remaining notes are on the crystal's structure and ground state.", "The gap of a halide in r²SCAN is typically 25 to 35% too narrow, by our tests."], "values": {"refractive_index_at_long_wavelengths": 1.45, "electronic_permittivity": 2.11, "refractive_index_at_589_nm": 1.46, "abbe_number": 99, "onset_of_direct_absorption_at_1_per_μm_eV": 8.57, "onset_above_band_gap_eV": 1.72, "onset_of_direct_absorption_at_10_per_μm_eV": 8.74, "direct_absorption_at_589_nm_per_μm": 0, "efficiency_of_an_ideal_solar_cell_0.5_μm_thick_by_direct_absorption_percent": 0.0}, "structure": {"cell": {"a": 8.274}, "sites": [["K", "8c", 0.25, 0.25, 0.25], ["Ca", "2a", 0, 0, 0], ["Zn", "6b", 0, 0.5, 0.5], ["F", "12d", 0.25, 0, 0.5], ["F", "12e", 0.2629, 0, 0]], "relaxed_in": "r²SCAN", "starting_structure": "a calculated one from the Alexandria database"}, "ground_state": {"method": "r²SCAN", "program": "dft", "energy_above_hull_meV_per_atom": 17, "magnetic_order": "none"}, "notes_on_the_results": {"notes": ["Every transition is moved up by 1.64 eV, which makes the least direct gap 6.85 eV, as in HSE06. That is also its band gap. The calculated cell is nearly 4 copies of a smaller one, whose bands it folds together, so the least direct gap here may be an indirect gap of that smaller cell.", "The transition across r²SCAN's least direct gap, at Γ in this cell's folded zone, is forbidden or nearly so: its Kane energy 2|p|²/m is under 0.01 eV. The first transition at that point whose mean Kane energy is 1 eV or more lies 1.81 eV higher.", "Direct absorption that is under 1 per μm, but can still matter in a thick piece, begins at the least direct gap of 6.85 eV.", "Up to 14 eV, the mean ε₂, smoothed by 0.1 eV, has peaks of 1.1 at 10.0 eV, 1.8 at 12.3 eV and 2.0 at 13.1 eV."]}, "run_times": {"this_property": ["HSE06 single point with band energies (20 atoms, 3×3×3 k-mesh, bands at 2 k-points): 18 s on 16 vCPUs (Intel Xeon).", "r²SCAN single point with independent-particle optics (20 atoms, 4×4×4 k-mesh, 149 bands, k·p interpolation between the k-points): 42 s on 4 vCPUs (Intel Xeon).", "r²SCAN single point with independent-particle optics (20 atoms, 4×4×4 k-mesh, 1 k-point for the optics, 44 empty bands): 15 s on 4 vCPUs (Intel Xeon).", "Together these used 8.6 vCPU-minutes."]}}